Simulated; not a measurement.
{"formula": "LaCuAu2", "space_group": "C2/c", "property": "Mössbauer parameters", "of": {"nucleus": "197Au"}, "method": {"name": "r²SCAN", "program": "dft", "known_error": "Those of linear gold(I) were 11 to 38% too small, and those of square-planar gold(III) up to 1.9 mm/s off, most of all where the measured one is near zero."}, "notes": ["Spin–orbit coupling is left out, which can move the gradients at and beside Au. In our tests it moved some heavy elements' by next to nothing, and Bi's in Bi₂Se₃ by over half.", "The line was fitted to shifts from −1.47 to +2.45 mm/s, so one outside that range may be further off."], "structure": {"cell": {"a": 5.443, "b": 13.052, "c": 5.412, "beta": 120.01}, "sites": [["La", "4e", 0, 0.1231, 0.25], ["Cu", "4e", 0, 0.4978, 0.25], ["Au", "8f", 0.1777, 0.3403, 0.0913]], "relaxed_in": "r²SCAN", "starting_structure": "a calculated one from the Alexandria database"}, "values": {"sites": {"Au": {"isomer_shift_mm_per_s": null, "quadrupole_splitting_mm_per_s": -2.13, "Vzz_1e21_V_per_m2": -19.8, "asymmetry": 0.31, "Vzz_axis": "at 18° to its shortest bond (to Cu)"}}}, "ground_state": {"method": "r²SCAN", "program": "dft", "energy_above_hull_meV_per_atom": 65, "magnetic_order": "none"}, "notes_on_the_results": {"notes": ["The parameters are for atoms at rest. Velocities are for the γ ray of 77.3 keV. The splitting has the sign of eQVzz, for the ground level's tabulated quadrupole moment Q of +547 mb (Stone, IAEA, INDC(NDS)-0833, 2021).", "At Au the isomer shift comes out as +4.56 mm/s.", "By Löwdin's projections in the DFT code, Au's d orbitals hold 9.65 electrons, and dxy + dx²−y² − (dxz + dyz)/2 − dz² is 0.00, with z along the axis of Vzz. These counts move charge from anions to cations, so they compare only between sites with like neighbours, and to about 0.03 electron. A positive imbalance makes Vzz more positive, but uneven p orbitals, which aren't counted, often outweigh it.", "The isomer shift is against a source in Pt, from the density at the nucleus by a straight line that is fitted to the measured shifts of 12 sites. It misses those by nearly a fifth of their range, so the shift isn't given as a value."]}, "run_times": {"this_property": ["r²SCAN single point with electric field gradients (8 atoms, 2,700 k-points): 96 s on 16 vCPUs (Intel Xeon).", "r²SCAN single point with electric field gradients on a coarser k-mesh as a check (8 atoms, 1,152 k-points): 2.1 min on 4 vCPUs (Intel Xeon).", "r²SCAN single point (8 atoms, 576 k-points): 19 s on 16 vCPUs (AMD EPYC).", "Together these used 39 vCPU-minutes."]}}